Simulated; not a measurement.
{"formula": "Fr2PtCl6", "space_group": "Fm-3m", "property": "refractive index and optical absorption", "method": {"name": "r²SCAN+rVV10 by independent particles, moved to HSE06's gap, without excitons, local fields, phonons or spin–orbit coupling", "program": "dft", "known_error": "In our tests on 54 crystals with direct gaps over 1.2 eV, it missed the refractive index measured below the gap by 3% on average, while Abbe numbers were about a quarter too high, and absorption near the edge was often only half the measured."}, "notes": ["If p, d or f levels of Pt form a band edge, spin–orbit coupling mixes them, which can brighten a weak or forbidden transition, though not one that parity forbids.", "If this gap lies between the filled and the empty d levels of Pt, excitations within that shell can absorb light far below it.", "The onsets share the error of HSE06's gap. We have no test on such crystals, and in our tests on nine compounds of Pd, Pt or Ir without moments, none an oxide, fluoride or chloride, HSE06 missed the measured gap by 0.3 eV on average, either way.", "The remaining notes are on the crystal's structure and ground state.", "Nearly all the compounds of Fr from which the hull is built are copies of like elements' compounds, so a missing competing phase is likelier than usual.", "In our tests on compounds of Rh, Ir, Pd, Pt or Au with oxygen or a halogen, the gap in r²SCAN+rVV10 was typically 30 to 50% narrower than HSE06's, which may itself be too wide.", "With spin–orbit coupling a gap in r²SCAN+rVV10 is usually too narrow, so it needn't be nearer the real one than the gap without."], "caution": "Some of these results are doubtful; see the notes after them.", "values": {"refractive_index_at_long_wavelengths": 1.88, "electronic_permittivity": 3.55, "refractive_index_at_589_nm": 1.94, "abbe_number": 20, "onset_of_direct_absorption_at_1_per_μm_eV": 3.76, "onset_above_band_gap_eV": 0.38, "onset_of_direct_absorption_at_10_per_μm_eV": 4.18, "direct_absorption_at_589_nm_per_μm": 0, "efficiency_of_an_ideal_solar_cell_0.5_μm_thick_by_direct_absorption_percent": 0.5}, "structure": {"cell": {"a": 10.314}, "sites": [["Fr", "8c", 0.25, 0.25, 0.25], ["Pt", "4a", 0, 0, 0], ["Cl", "24e", 0.2268, 0, 0]], "relaxed_in": "r²SCAN+rVV10", "starting_structure": "a guess, made by putting other elements into another crystal's structure, with its cell estimated from like compounds, by learned potentials and a fit to DFT's volumes"}, "ground_state": {"method": "r²SCAN+rVV10", "program": "dft", "energy_above_hull_meV_per_atom": 0, "magnetic_order": "none"}, "notes_on_the_results": {"notes": ["Every transition is moved up by 1.14 eV, which makes the least direct gap 3.38 eV, as in HSE06. That is also its band gap.", "The transition across r²SCAN+rVV10's least direct gap, at X, is forbidden or nearly so: its Kane energy 2|p|²/m is under 0.01 eV. The first transition at that point whose mean Kane energy is 1 eV or more lies 2.44 eV higher.", "Direct absorption that is under 1 per μm, but can still matter in a thick piece, begins at the least direct gap of 3.38 eV.", "Up to 10 eV, the mean ε₂, smoothed by 0.1 eV, has peaks of 4.3 at 4.6 eV and 7.3 at 6.2 eV.", "Spin–orbit coupling, which is left out, narrows the least direct gap by 0.18 eV, and may move the onsets by as much."]}, "run_times": {"this_property": ["HSE06 single point (9 atoms, 4×4×4 k-mesh): 7 s on 16 vCPUs (AMD EPYC).", "r²SCAN+rVV10 single point with independent-particle optics, 2 runs (9 atoms, 4×4×4 k-mesh): 38 s (1 k-point for the optics, 23 empty bands) and 2.2 min (54 empty bands, k·p interpolation between the k-points) on 4 vCPUs (Intel Xeon).", "Together these used 13 vCPU-minutes."]}}